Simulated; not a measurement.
{"material": "amorphous Ba₀.₈Be₀.₂O₁ on GaN", "family": "amorphous insulators on GaN and silicon carbide", "design": {"channel": "GaN", "host": "Ba", "guest": "Be", "share": 0.2, "nitrogen": 0}, "what": "one cell of amorphous Ba₀.₈Be₀.₂O₁", "formula": "Ba40Be10O50", "method": "Quenched from the melt with the learned potential PET-MAD, which also gave the vibrations, and relaxed with its cell in r²SCAN (our DFT code). The gap with vibrations is from one snapshot, so its difference from the gap at rest is noisy. A gap is at Γ. It passes over one filled level for every 20 anions, and up to as many empty ones that are spread over fewer than ten atoms. Our DFT code is version 0.2.0, and VASP is version 6.6.1, in our patched build r10. PET-MAD gives forces in two ways, as the gradient of its energy and by a quicker direct prediction, which needn't agree with it. This cell was quenched with the gradient, and the glasses in the method's own check against measurements with the direct forces. The optical permittivity is from r²SCAN in VASP.", "check_against_measurements": {"summary": "Barriers for holes were compared with 18 photoemission values from three groups, mostly of simple oxides on GaN. A change of insulator within one group's values was 0.63 eV off, against 1.03 eV for predicting no change, but among the metal oxides alone it was hardly better than predicting no change. Barriers for electrons failed the same check (1.6 eV off, no better than no change), and oxynitrides, the interface's own dipole and the other properties are unchecked.", "properties": {"barrier for holes": {"bar": "missed, with an error in a change of 0.63 eV, where 0.5 was allowed and predicting no change gives 1.03", "least_change_taken_as_resolved": "0.65 eV"}}, "failed": {"barrier for electrons": "an error in a change of 1.63 eV, against a bar of 0.50 and 1.60 for predicting no change"}}, "known_limit": "Against 12 measured cases on GaN and SiC, ten of this method's conduction edges were within about 0.8 eV, as often high as low. MgO's was about 3 eV too low, and that of an oxide of Al and Ti 1.5 eV too high. So a change in the barrier for electrons between insulators was no better than predicting none.", "caveats": ["By our own rule, a cell is partly crystallised if its cations' strongest Bragg peak is over half a perfect crystal's. Glassy ones have 0.15 to 0.4 of it, and some lie between.", "The hybrid's gaps of these glasses can miss those of real films by about 2 eV either way. Silica's is 9.9 eV against a measured 8.9 (Afanas'ev and Stesmans, 2000), and MgO's barriers on GaN are 2.3 eV for holes and 0.1 for electrons, against a measured 1.2 and 2.8 (Supardan and colleagues, 2019)."], "quench_ps": 14.4, "partly_crystallised": false, "density_g_cm3": 4.958, "optical_permittivity_zz": 3.49, "gap_ev": {"r2scan": 2.485, "hse06": 3.382, "dielectric_dependent_pbe0": 4.395, "dielectric_dependent_pbe0_with_vibrations": 4.107}, "cations": {"Ba": {"anions_around": 5.075, "median_bond_angstrom": 2.647}, "Be": {"anions_around": 3.1, "median_bond_angstrom": 1.562}}, "largest_force_left_ev_angstrom": 0.027, "structure_from_learned_potential": {"lattice_angstrom": [[12.94, 0.0, 0.0], [0.0, 12.94, 0.0], [0.0, 0.0, 12.94]], "sites_fractional": [["Be", 0.1257, 0.6731, 0.0145], ["Ba", 0.6049, 0.1983, 0.3315], ["O", 0.6877, 0.7322, 0.2892], ["O", 0.5244, 0.665, 0.0192], ["Ba", 0.8542, 0.8549, 0.9898], ["Ba", 0.1425, 0.8901, 0.672], ["O", 0.7379, 0.0982, 0.7811], ["Ba", 0.9376, 0.4021, 0.6386], ["O", 0.348, 0.8524, 0.126], ["O", 0.9839, 0.4299, 0.4265], ["Ba", 0.0208, 0.7096, 0.8127], ["O", 0.515, 0.0562, 0.4482], ["Ba", 0.6337, 0.6726, 0.5521], ["O", 0.2522, 0.4769, 0.3349], ["O", 0.7313, 0.2982, 0.4564], ["Ba", 0.1477, 0.8483, 0.1734], ["Ba", 0.3701, 0.6384, 0.153], ["Ba", 0.5171, 0.4962, 0.9327], ["O", 0.7039, 0.164, 0.1535], ["Ba", 0.6435, 0.3738, 0.6098], ["O", 0.5825, 0.2243, 0.7395], ["O", 0.2216, 0.2632, 0.8626], ["Ba", 0.2906, 0.8844, 0.9259], ["Ba", 0.7772, 0.3093, 0.0456], ["O", 0.0063, 0.2172, 0.6473], ["O", 0.7791, 0.3002, 0.7342], ["Be", 0.4758, 0.5532, 0.6938], ["O", 0.5873, 0.573, 0.7314], ["O", 0.1517, 0.0144, 0.8609], ["Ba", 0.2485, 0.6032, 0.6865], ["Ba", 0.8985, 0.5616, 0.0441], ["O", 0.2556, 0.843, 0.3858], ["Ba", 0.2036, 0.4413, 0.9595], ["O", 0.7216, 0.4841, 0.9712], ["O", 0.5795, 0.0075, 0.2114], ["O", 0.2395, 0.9855, 0.536], ["Be", 0.0529, 0.9635, 0.9113], ["O", 0.4439, 0.6025, 0.5896], ["O", 0.982, 0.119, 0.3258], ["Ba", 0.8899, 0.0576, 0.1518], ["Ba", 0.424, 0.49, 0.4181], ["Ba", 0.9921, 0.6488, 0.5226], ["Ba", 0.5548, 0.8507, 0.0757], ["O", 0.9657, 0.9349, 0.8314], ["O", 0.5295, 0.5994, 0.2954], ["O", 0.0809, 0.7375, 0.3544], ["Ba", 0.1636, 0.3629, 0.4755], ["O", 0.8332, 0.7221, 0.8449], ["Ba", 0.1735, 0.156, 0.7063], ["Ba", 0.5954, 0.0852, 0.9162], ["O", 0.8123, 0.7133, 0.1278], ["O", 0.6076, 0.837, 0.6466], ["Be", 0.1775, 0.7579, 0.422], ["Be", 0.7016, 0.2111, 0.7529], ["O", 0.3999, 0.4945, 0.7646], ["O", 0.1432, 0.3445, 0.115], ["Be", 0.6623, 0.0535, 0.14], ["Ba", 0.3807, 0.807, 0.5407], ["Ba", 0.0024, 0.304, 0.2328], ["O", 0.499, 0.9292, 0.9055], ["O", 0.7784, 0.5316, 0.5731], ["Be", 0.2124, 0.9492, 0.4266], ["Ba", 0.6073, 0.0339, 0.6161], ["O", 0.0512, 0.554, 0.6808], ["O", 0.1656, 0.2205, 0.3451], ["Ba", 0.7666, 0.5525, 0.7932], ["O", 0.8408, 0.875, 0.2613], ["Ba", 0.8237, 0.8905, 0.6962], ["Ba", 0.39, 0.3015, 0.7632], ["O", 0.9396, 0.2118, 0.0182], ["Ba", 0.316, 0.3365, 0.2064], ["O", 0.4462, 0.3025, 0.3597], ["O", 0.3745, 0.4607, 0.0615], ["Be", 0.572, 0.7073, 0.3216], ["Ba", 0.6712, 0.9208, 0.3731], ["O", 0.126, 0.7823, 0.9692], ["O", 0.9717, 0.8261, 0.5936], ["Ba", 0.8782, 0.171, 0.4984], ["O", 0.1723, 0.652, 0.122], ["Ba", 0.9183, 0.15, 0.8224], ["O", 0.3088, 0.7852, 0.7449], ["O", 0.0685, 0.5859, 0.9547], ["O", 0.7089, 0.9878, 0.0482], ["O", 0.1936, 0.7102, 0.5297], ["O", 0.2976, 0.2748, 0.6036], ["Ba", 0.4065, 0.9409, 0.2879], ["Ba", 0.0957, 0.5597, 0.2683], ["Ba", 0.3442, 0.158, 0.4586], ["Ba", 0.1329, 0.1661, 0.0102], ["O", 0.1543, 0.0102, 0.3445], ["Ba", 0.7997, 0.462, 0.3798], ["Be", 0.7876, 0.7738, 0.2276], ["O", 0.8517, 0.4343, 0.1855], ["O", 0.0268, 0.9803, 0.0295], ["Be", 0.1031, 0.1185, 0.3408], ["Ba", 0.5096, 0.767, 0.8004], ["Ba", 0.9646, 0.9134, 0.4067], ["O", 0.7857, 0.0035, 0.52], ["Ba", 0.6621, 0.5814, 0.1469], ["O", 0.5128, 0.7905, 0.3817]]}, "structure_after_r2scan": {"lattice_angstrom": [[13.162, 0.244, 0.108], [0.244, 12.944, 0.229], [0.108, 0.229, 12.557]], "sites_fractional": [["Be", 0.1264, 0.7139, 0.9876], ["Ba", 0.6057, 0.2077, 0.326], ["O", 0.7036, 0.7102, 0.3193], ["O", 0.5178, 0.6713, 0.0014], ["Ba", 0.8643, 0.8302, 0.0277], ["Ba", 0.1351, 0.8753, 0.6839], ["O", 0.7379, 0.0947, 0.7727], ["Ba", 0.932, 0.3932, 0.6411], ["O", 0.3586, 0.8769, 0.125], ["O", 0.9785, 0.4321, 0.4283], ["Ba", 0.9802, 0.6965, 0.8056], ["O", 0.5157, 0.0669, 0.4451], ["Ba", 0.6441, 0.6731, 0.5505], ["O", 0.2571, 0.5069, 0.3136], ["O", 0.7268, 0.3036, 0.4528], ["Ba", 0.1646, 0.8816, 0.1975], ["Ba", 0.3688, 0.652, 0.1401], ["Ba", 0.494, 0.4912, 0.9295], ["O", 0.7241, 0.141, 0.1694], ["Ba", 0.6397, 0.3796, 0.609], ["O", 0.5815, 0.221, 0.735], ["O", 0.2253, 0.2527, 0.8727], ["Ba", 0.2931, 0.8851, 0.9236], ["Ba", 0.7714, 0.2913, 0.0461], ["O", 0.9882, 0.198, 0.6531], ["O", 0.7685, 0.3051, 0.7466], ["Be", 0.4746, 0.5521, 0.6846], ["O", 0.5783, 0.5722, 0.7354], ["O", 0.1308, 0.0109, 0.8527], ["Ba", 0.2454, 0.6063, 0.7049], ["Ba", 0.9124, 0.5307, 0.0493], ["O", 0.2508, 0.8558, 0.4017], ["Ba", 0.1791, 0.4425, 0.948], ["O", 0.6803, 0.4544, 0.9803], ["O", 0.5799, 0.0047, 0.2047], ["O", 0.2215, 0.0013, 0.5515], ["Be", 0.0546, 0.922, 0.9132], ["O", 0.4521, 0.6028, 0.5749], ["O", 0.0148, 0.102, 0.3244], ["Ba", 0.9039, 0.0495, 0.16], ["Ba", 0.4282, 0.5015, 0.3977], ["Ba", 0.0029, 0.6381, 0.5179], ["Ba", 0.5496, 0.8551, 0.0729], ["O", 0.9472, 0.9131, 0.8457], ["O", 0.5354, 0.6102, 0.2688], ["O", 0.0899, 0.7488, 0.3573], ["Ba", 0.1662, 0.3988, 0.4672], ["O", 0.8239, 0.6671, 0.9166], ["Ba", 0.1661, 0.1524, 0.6935], ["Ba", 0.5973, 0.0849, 0.9168], ["O", 0.8576, 0.6645, 0.1818], ["O", 0.6273, 0.8395, 0.6427], ["Be", 0.1799, 0.7642, 0.4314], ["Be", 0.7007, 0.21, 0.752], ["O", 0.3981, 0.4848, 0.748], ["O", 0.1003, 0.4121, 0.1264], ["Be", 0.6741, 0.0398, 0.1416], ["Ba", 0.3842, 0.796, 0.5439], ["Ba", 0.9922, 0.3065, 0.2424], ["O", 0.4965, 0.9398, 0.895], ["O", 0.7803, 0.5256, 0.5853], ["Be", 0.2222, 0.9683, 0.4366], ["Ba", 0.5974, 0.0403, 0.6177], ["O", 0.0558, 0.5384, 0.6882], ["O", 0.1632, 0.2451, 0.3429], ["Ba", 0.748, 0.5264, 0.8082], ["O", 0.8431, 0.8554, 0.2684], ["Ba", 0.814, 0.9034, 0.6922], ["Ba", 0.3811, 0.2937, 0.756], ["O", 0.9518, 0.2001, 0.0282], ["Ba", 0.2919, 0.352, 0.1981], ["O", 0.4371, 0.3145, 0.3362], ["O", 0.3383, 0.4787, 0.0466], ["Be", 0.5822, 0.7036, 0.3195], ["Ba", 0.675, 0.916, 0.3731], ["O", 0.1161, 0.8024, 0.8999], ["O", 0.9628, 0.8106, 0.5999], ["Ba", 0.8776, 0.1735, 0.4921], ["O", 0.1888, 0.7227, 0.0888], ["Ba", 0.9177, 0.1203, 0.8338], ["O", 0.3281, 0.782, 0.7469], ["O", 0.0692, 0.6139, 0.97], ["O", 0.7175, 0.9758, 0.0464], ["O", 0.1948, 0.7073, 0.54], ["O", 0.2822, 0.2855, 0.595], ["Ba", 0.4145, 0.9531, 0.2964], ["Ba", 0.1016, 0.5948, 0.2198], ["Ba", 0.3411, 0.1741, 0.4469], ["Ba", 0.1352, 0.1383, 0.0047], ["O", 0.2162, 0.0449, 0.3382], ["Ba", 0.7983, 0.479, 0.372], ["Be", 0.8071, 0.7423, 0.2593], ["O", 0.8227, 0.4088, 0.1858], ["O", 0.0366, 0.9506, 0.0409], ["Be", 0.1289, 0.1311, 0.3384], ["Ba", 0.5188, 0.7663, 0.8027], ["Ba", 0.9618, 0.9084, 0.4157], ["O", 0.7934, 0.0037, 0.5088], ["Ba", 0.6728, 0.5861, 0.1228], ["O", 0.5212, 0.7885, 0.3786]]}, "run_times": ["r²SCAN and HSE06 on the channel's crystal in our DFT code (4 atoms): 11 s on 16 vCPUs (Intel Xeon).", "melt and quench of the insulator on the channel with PET-MAD, 10 runs (277 atoms): 682 to 1,529 s each on 16 vCPUs (AMD EPYC, Intel Xeon).", "r²SCAN relaxation of the stack in our DFT code, 10 runs (367 atoms): 481 to 1,798 s each on 16 vCPUs (AMD EPYC, Intel Xeon).", "melt, quench and vibrations of the glass with PET-MAD, on its energy's gradient, 6 runs (100 atoms): 2,608 to 2,852 s each on 4 vCPUs (AMD EPYC).", "r²SCAN relaxation of the glass in our DFT code, 6 runs (100 atoms): 169 to 615 s each on 16 vCPUs (AMD EPYC).", "levels of the glass in our DFT code, once with HSE06 and twice with dielectric-dependent PBE0, 6 runs (100 atoms): 311 to 388 s each on 16 vCPUs (AMD EPYC)."]}